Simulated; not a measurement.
{"formula": "Ca3ScAl8", "space_group": "P3m1", "property": "Bader charges", "method": {"name": "r²SCAN, with Bader's analysis of the density", "program": "our DFT code", "known_error": "In our tests on over 100 crystals, our DFT code's and VASP's mean charges of an element differed by 0.01 e in the median, and by about 0.3 e at most, in perchlorates, where our DFT code's match a calculation with all the electrons."}, "notes": ["Sites are numbered by element in the order of the structure's list, and are given only where an element's atoms differ by 0.05 e or more.", "A Bader charge is not an oxidation state: in a salt it's usually smaller, and in an alloy it also counts how the atoms share the space.", "Our own script averages the atoms' charges, and gives any maximum of the density on a bond between two like atoms of a non-metal or metalloid to those atoms.", "Electrons between the atoms, as in an electride, count as an atom's unless the density has a maximum there."], "caution": "The crystal's structure or ground state is in some doubt; see the notes after the results.", "structure": {"cell": {"a": 5.552, "c": 9.149}, "sites": [["Ca", "1a", 0, 0, 0], ["Ca", "1a", 0, 0, 0.3681], ["Ca", "1b", "1/3", "2/3", 0.5027], ["Sc", "1b", "1/3", "2/3", 0.8662], ["Al", "1c", "2/3", "1/3", 0.4368], ["Al", "1c", "2/3", "1/3", 0.9351], ["Al", "3d", 0.4965, 0.5035, 0.1788], ["Al", "3d", 0.8356, 0.1644, 0.6921]], "relaxed_in": "r²SCAN", "starting_structure": "a calculated one from the Alexandria database"}, "values": {"mean_charges_e": {"Ca": 1.25, "Sc": 1.38, "Al": -0.64}, "charges_of_unlike_sites_e": {"Al1": -0.63, "Al2": -0.49, "Al3": -0.66, "Al4": -0.68}, "mean_basin_volumes_Å3": {"Ca": 14.2, "Sc": 14.1, "Al": 23.4}}, "ground_state": {"method": "r²SCAN", "program": "our DFT code", "energy_above_hull_meV_per_atom": 42, "magnetic_order": "none"}, "notes_on_the_results": {"notes": ["The remaining notes are on the crystal's structure and ground state.", "Another structure of this formula, one from Alexandria in space group R3m, lies 15 meV per atom below the crystal."]}, "run_times": {"this_property": ["Our DFT code, r²SCAN single point with Bader charges (12 atoms, 450 k-points): 27 s on 4 vCPUs (AMD EPYC)."]}}